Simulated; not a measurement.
{"formula": "Ca2Si", "space_group": "Pnma", "property": "point defect", "of": {"defect": "Y on Ca's site", "site": ["Ca", "4c", 0.1537, 0.25, 0.5751]}, "method": {"name": "HSE06 supercell at one k-point, with the atoms held where r²SCAN left them after a search in PBEsol, and corrected for its size", "program": "VASP 6.6.1, with our DFT code for the band gap and the permittivities, and pydefect 0.10.1 for the correction", "known_error": "Twenty donors' levels were 0.13 eV from measured ones on average, but the eight deeper than 0.1 eV were 0.3 off and the worst 1.2."}, "notes": ["Only the nearest neighbours are listed, so longer bonds may be left out.", "A shallow level's depth isn't the hybrid's own, since the model takes its mass and permittivity from the study in r²SCAN."], "caution": "Some of these results are doubtful; see the notes after them.", "values": {"host_band_gap_eV": 0.71, "stable_charges": [1, 0], "further_charges_may_be_stable": true, "transition_levels": [{"charges": "+1/0", "above_valence_band_eV": 0.71, "below_conduction_band_eV": 0.0, "kind": "shallow donor"}]}, "structure": {"cell": {"a": 7.619, "b": 4.815, "c": 9.007}, "sites": [["Ca", "4c", 0.0194, 0.25, 0.1776], ["Ca", "4c", 0.1537, 0.25, 0.5751], ["Si", "4c", 0.2534, 0.25, 0.8958]], "relaxed_in": "r²SCAN", "starting_structure": "a calculated one from the Materials Project"}, "ground_state": {"method": "r²SCAN", "program": "our DFT code", "energy_above_hull_meV_per_atom": 0, "magnetic_order": "none"}, "notes_on_the_results": {"notes": ["Charges from +1 to −1 were calculated, in a supercell of 48 atoms whose images lie 11.8 Å apart. There, at one mean-value k-point, away from Γ, VASP relaxed nine defect structures with PBEsol, and then, with r²SCAN, the best at each charge that the defect held. A relaxation stops, often at its first step in the second functional, once it is predicted to gain under 4 meV more in the first or 8 meV in the second, and that gain is counted. One that runs out of steps may have up to 50 meV left. The size correction (after Kumagai and Oba) uses a static permittivity of 23 to 27 by axis, from our DFT code's perturbation theory with r²SCAN. That functional gives this crystal a direct gap of only 0.54 eV, so the permittivity is a rough one, from a coarse k-mesh that avoids the points of high symmetry. Of two sites it is on the one that is lowest at a charge of +1, by 0.28 eV in PBEsol. Its other charges were started only there, and on another site its levels may differ.", "VASP then ran HSE06 on two of the defect's structures and on the perfect cell, with the atoms held. Those are the states that were stable in r²SCAN or might become so, and the hybrid hasn't tested any other charge. The valence-band top is the perfect cell's highest level, moved by r²SCAN's step from its k-point to the true top, and the gap of 0.7 eV is HSE06's by our DFT code.", "As the Fermi level rises through the gap, the defect's charge goes from +1 to 0. (+1/0) is shallow: no deeper state of its electron was found, and a hydrogen-like model with a calculated band mass of 0.3 free-electron masses binds it by under 0.01 eV. No negative state was found to be stable in the gap.", "Counting from the valence-band top, the study from r²SCAN's energies, in the same gap, has (+1/0) shallow, under 0.01 eV from the conduction-band bottom by a hydrogen-like model.", "At a charge of +1, it has 4 Si at 2.89 to 2.92 Å and 7 Ca at 3.54 to 3.65 Å, where Ca had 4 Si at 2.98 to 3.06 Å and 7 Ca at 3.54 to 3.62 Å.", "At a charge of −1 the extra electrons spread widely from each of the search's usual starting structures that settled in PBEsol, whose conduction band lies too low. So four distorted starting structures were relaxed again at a k-point where that band lies 0.26 eV higher. None gave a settled structure with those electrons localised in the gap. A DX centre isn't ruled out.", "The remaining notes are on the crystal's structure and ground state.", "At its size, the gap in r²SCAN is typically 20 to 40% too narrow, by our tests, and can be under half the real one."]}, "run_times": {"this_property": ["Our DFT code, r²SCAN single point (12 atoms, 45 k-points): 7 s on 4 vCPUs (AMD EPYC).", "Our DFT code, HSE06 single point with band energies (12 atoms, 54 k-points, bands at 2 k-points): 88 s on 16 vCPUs (AMD EPYC).", "Our DFT code, r²SCAN single point with band energies (12 atoms, 72 k-points, bands at 4 k-points): 14 s on 4 vCPUs (AMD EPYC).", "Our DFT code, r²SCAN DFPT permittivity and Born charges with their ground state (12 atoms, 45 k-points): 2.3 min on 16 vCPUs (AMD EPYC).", "Our DFT code, r²SCAN DFPT Γ-point phonons with their ground state (12 atoms, 45 k-points): 6.8 min on 16 vCPUs (AMD EPYC).", "pydefect, finite-size charge corrections, 9 runs: 2 to 3 s each on 4 vCPUs (AMD EPYC), summing to 22 s.", "Its runs, timed or not, include those on the perfect crystal, and the semilocal search for the defect's structures."]}}